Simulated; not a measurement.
{"material": "amorphous Ti₀.₈Al₀.₂O₁.₉ on monolayer MoSe₂", "family": "amorphous insulators on monolayer channels", "design": {"channel": "MoSe2", "host": "Ti", "guest": "Al", "share": 0.2, "nitrogen": 0}, "what": "one cell of amorphous Ti₀.₈Al₀.₂O₁.₉", "formula": "Al8Ti32O76", "method": "Quenched from the melt with the learned potential PET-MAD, which also gave the vibrations, and relaxed with its cell in r²SCAN (our DFT code). The gap with vibrations is from one snapshot, so its difference from the gap at rest is noisy. A gap is at Γ. It passes over one filled level for every 20 anions, and up to as many empty ones that are spread over fewer than ten atoms. The number of empty levels that are passed over is 2 in r²SCAN, 1 in HSE06, and in dielectric-dependent PBE0 1 at rest and 2 in the snapshot. So those four gaps may not all end on the same level. With 1 empty level passed over in each, and the same filled ones, the gaps would be 3.46, 4.71, 5.32 and 4.81 eV. Our DFT code is version 0.2.0, and VASP is version 6.6.1, in our patched build r10. PET-MAD gives forces in two ways, as the gradient of its energy and by a quicker direct prediction, which needn't agree with it. This cell was quenched with the gradient, and the glasses in the method's own check against measurements with the direct forces. The optical permittivity is from r²SCAN in VASP.", "check_against_measurements": {"summary": "This method failed its check, against 20 barriers for holes by photoemission on MoS₂ and WS₂ of one or more layers. A change of insulator was 1.31 eV off (root mean square), where 0.5 was allowed and predicting no change gives 1.28. The values were 1.0 eV off, and the worst, one each of TiO₂ and ZnO, 2.5 eV. Three changes of channel on silica were 0.95 eV off, against 0.57. Six conduction edges by internal photoemission were from 0.4 eV too low to 1.4 eV too high. These figures are from before hydrogen was tethered to the anions in the melt. The channel's gap, which the barrier for electrons subtracts, is unchecked, as are the density, the permittivity and the bonds.", "properties": {}}, "caveats": ["By our own rule, a cell is partly crystallised if its cations' strongest Bragg peak is over half a perfect crystal's. Glassy ones have 0.15 to 0.4 of it, and some lie between.", "The hybrid's gaps of these glasses can miss those of real films by about 2 eV either way. Silica's is 9.9 eV against a measured 8.9 (Afanas'ev and Stesmans, 2000)."], "quench_ps": 14.1, "partly_crystallised": false, "density_g_cm3": 3.162, "optical_permittivity_zz": 4.278, "gap_ev": {"r2scan": 3.481, "hse06": 4.706, "dielectric_dependent_pbe0": 5.317, "dielectric_dependent_pbe0_with_vibrations": 4.905}, "cations": {"Al": {"anions_around": 4.5, "median_bond_angstrom": 1.799}, "Ti": {"anions_around": 5.156, "median_bond_angstrom": 1.89}}, "largest_force_left_ev_angstrom": 0.048, "structure_from_learned_potential": {"lattice_angstrom": [[11.665, 0.0, 0.0], [0.0, 11.665, 0.0], [0.0, 0.0, 11.665]], "sites_fractional": [["O", 0.8331, 0.4839, 0.2104], ["Ti", 0.2292, 0.9003, 0.753], ["O", 0.7086, 0.2344, 0.8], ["Ti", 0.6694, 0.2366, 0.4368], ["Ti", 0.273, 0.9973, 0.4515], ["O", 0.8508, 0.8027, 0.7325], ["O", 0.2825, 0.8712, 0.8943], ["Ti", 0.5498, 0.0235, 0.4058], ["Al", 0.3351, 0.7497, 0.5966], ["O", 0.1706, 0.7275, 0.0738], ["O", 0.5293, 0.6901, 0.0466], ["O", 0.155, 0.3226, 0.9341], ["O", 0.7114, 0.082, 0.4172], ["O", 0.6255, 0.6523, 0.8283], ["Ti", 0.8808, 0.8689, 0.0857], ["O", 0.866, 0.0239, 0.0817], ["O", 0.7641, 0.6208, 0.0024], ["Ti", 0.9681, 0.5271, 0.6406], ["O", 0.938, 0.8076, 0.9595], ["O", 0.4371, 0.518, 0.317], ["O", 0.9759, 0.1282, 0.2683], ["Ti", 0.2158, 0.398, 0.8152], ["O", 0.6814, 0.8618, 0.8812], ["Ti", 0.7161, 0.7782, 0.271], ["O", 0.124, 0.1159, 0.6985], ["O", 0.4516, 0.8072, 0.7005], ["Ti", 0.754, 0.9297, 0.7634], ["Al", 0.1038, 0.4339, 0.4247], ["O", 0.4099, 0.4159, 0.5309], ["Ti", 0.4181, 0.4163, 0.6859], ["O", 0.9465, 0.2256, 0.756], ["Al", 0.4809, 0.9549, 0.6861], ["Ti", 0.1291, 0.224, 0.3168], ["O", 0.9172, 0.9442, 0.3925], ["O", 0.2357, 0.7432, 0.7164], ["Ti", 0.81, 0.3113, 0.7059], ["O", 0.0745, 0.9118, 0.7858], ["O", 0.2261, 0.493, 0.1505], ["O", 0.8639, 0.0195, 0.8186], ["O", 0.0505, 0.5507, 0.5034], ["Ti", 0.2236, 0.222, 0.0314], ["O", 0.3956, 0.9787, 0.3474], ["Ti", 0.8293, 0.7596, 0.5641], ["O", 0.5159, 0.2115, 0.945], ["Ti", 0.4405, 0.8783, 0.2226], ["O", 0.2775, 0.8936, 0.5734], ["Ti", 0.3638, 0.5426, 0.4525], ["Ti", 0.1031, 0.7183, 0.4399], ["O", 0.5209, 0.976, 0.5425], ["O", 0.9992, 0.5539, 0.0487], ["O", 0.029, 0.6605, 0.7552], ["O", 0.946, 0.1414, 0.539], ["Ti", 0.5696, 0.1752, 0.8057], ["Ti", 0.3264, 0.9497, 0.0206], ["O", 0.5908, 0.897, 0.2949], ["O", 0.0945, 0.6784, 0.2898], ["O", 0.5972, 0.0222, 0.7566], ["O", 0.1287, 0.1949, 0.1507], ["O", 0.6644, 0.7492, 0.6156], ["Ti", 0.8676, 0.5999, 0.114], ["O", 0.2669, 0.2818, 0.2989], ["O", 0.9376, 0.3746, 0.6062], ["O", 0.1505, 0.8695, 0.3698], ["O", 0.2061, 0.5591, 0.9004], ["O", 0.8715, 0.7354, 0.1982], ["O", 0.7178, 0.2782, 0.5763], ["O", 0.7846, 0.9432, 0.5955], ["O", 0.7673, 0.7693, 0.413], ["O", 0.0298, 0.907, 0.182], ["Ti", 0.6588, 0.7365, 0.9724], ["Ti", 0.0443, 0.2325, 0.6141], ["Ti", 0.5046, 0.6123, 0.1799], ["O", 0.6007, 0.4285, 0.9358], ["O", 0.0493, 0.1136, 0.9585], ["O", 0.3422, 0.3007, 0.0938], ["O", 0.4623, 0.4674, 0.1203], ["O", 0.4693, 0.9298, 0.0771], ["O", 0.275, 0.907, 0.1663], ["Al", 0.3242, 0.1645, 0.6727], ["Ti", 0.8795, 0.3436, 0.2427], ["Ti", 0.8455, 0.032, 0.4886], ["Ti", 0.3303, 0.4153, 0.2272], ["O", 0.8901, 0.2714, 0.1049], ["O", 0.7225, 0.8351, 0.1012], ["O", 0.2943, 0.0931, 0.9818], ["O", 0.238, 0.48, 0.3769], ["O", 0.2535, 0.295, 0.7025], ["O", 0.7579, 0.2997, 0.3284], ["O", 0.8435, 0.6085, 0.5964], ["O", 0.3784, 0.3935, 0.8651], ["O", 0.3537, 0.0263, 0.7373], ["O", 0.0261, 0.3658, 0.3091], ["O", 0.2489, 0.6772, 0.4901], ["Ti", 0.1508, 0.5781, 0.0433], ["Al", 0.1748, 0.6094, 0.7588], ["Al", 0.0375, 0.9875, 0.3176], ["Ti", 0.0084, 0.0848, 0.8145], ["O", 0.5539, 0.4971, 0.7035], ["O", 0.3104, 0.1183, 0.5296], ["O", 0.464, 0.2382, 0.7018], ["O", 0.447, 0.6514, 0.5519], ["O", 0.1498, 0.0768, 0.3777], ["O", 0.0991, 0.4675, 0.7302], ["O", 0.79, 0.4506, 0.768], ["Ti", 0.555, 0.6795, 0.6792], ["Al", 0.9768, 0.79, 0.8121], ["O", 0.5278, 0.181, 0.401], ["O", 0.6423, 0.6459, 0.247], ["Al", 0.6579, 0.5036, 0.8217], ["Ti", 0.9676, 0.1381, 0.1054], ["Ti", 0.4734, 0.3626, 0.9844], ["Ti", 0.1475, 0.8048, 0.2073], ["O", 0.1203, 0.2939, 0.486], ["O", 0.9866, 0.7722, 0.527], ["O", 0.4094, 0.7296, 0.2385], ["O", 0.305, 0.5244, 0.7061]]}, "structure_after_r2scan": {"lattice_angstrom": [[11.441, -0.057, 0.134], [-0.057, 11.757, -0.435], [0.134, -0.435, 11.588]], "sites_fractional": [["O", 0.8153, 0.4757, 0.1863], ["Ti", 0.2455, 0.8938, 0.7602], ["O", 0.7155, 0.2508, 0.813], ["Ti", 0.6657, 0.2338, 0.4467], ["Ti", 0.2772, 0.9853, 0.4511], ["O", 0.8633, 0.8123, 0.7398], ["O", 0.3096, 0.8753, 0.8986], ["Ti", 0.5496, 0.0164, 0.4018], ["Al", 0.3429, 0.7495, 0.5928], ["O", 0.1805, 0.6837, 0.0778], ["O", 0.5175, 0.7487, 0.0895], ["O", 0.1568, 0.3645, 0.9458], ["O", 0.7139, 0.0803, 0.4167], ["O", 0.5946, 0.6748, 0.8516], ["Ti", 0.9148, 0.8487, 0.0938], ["O", 0.9011, 0.997, 0.066], ["O", 0.7424, 0.6211, 0.9844], ["Ti", 0.9542, 0.5345, 0.6429], ["O", 0.9544, 0.7797, 0.9602], ["O", 0.4292, 0.5205, 0.3149], ["O", 0.0051, 0.0976, 0.2516], ["Ti", 0.213, 0.3973, 0.8], ["O", 0.6823, 0.8781, 0.8968], ["Ti", 0.717, 0.7679, 0.2725], ["O", 0.0796, 0.0974, 0.6734], ["O", 0.4482, 0.8179, 0.7046], ["Ti", 0.7535, 0.9271, 0.7657], ["Al", 0.0947, 0.4276, 0.4326], ["O", 0.4456, 0.411, 0.5234], ["Ti", 0.446, 0.4202, 0.6817], ["O", 0.9432, 0.246, 0.7569], ["Al", 0.4857, 0.9599, 0.6832], ["Ti", 0.1288, 0.212, 0.3199], ["O", 0.9223, 0.9369, 0.3772], ["O", 0.2441, 0.7344, 0.7151], ["Ti", 0.8042, 0.3321, 0.7097], ["O", 0.0926, 0.9051, 0.7977], ["O", 0.1963, 0.4737, 0.162], ["O", 0.8552, 0.0343, 0.8203], ["O", 0.0473, 0.5532, 0.5087], ["Ti", 0.2049, 0.2393, 0.0254], ["O", 0.3988, 0.9683, 0.3405], ["Ti", 0.8314, 0.7658, 0.564], ["O", 0.5066, 0.2213, 0.934], ["Ti", 0.4499, 0.8725, 0.1975], ["O", 0.283, 0.8882, 0.5761], ["Ti", 0.3691, 0.5289, 0.4648], ["Ti", 0.1119, 0.7142, 0.4427], ["O", 0.5258, 0.9686, 0.5381], ["O", 0.9881, 0.5381, 0.0233], ["O", 0.0319, 0.6552, 0.7455], ["O", 0.9293, 0.1554, 0.5202], ["Ti", 0.5779, 0.1849, 0.7994], ["Ti", 0.3354, 0.9719, 0.0218], ["O", 0.595, 0.8879, 0.2894], ["O", 0.1059, 0.6625, 0.296], ["O", 0.6047, 0.0284, 0.754], ["O", 0.1119, 0.2298, 0.1482], ["O", 0.669, 0.7752, 0.6516], ["Ti", 0.8531, 0.5859, 0.0928], ["O", 0.2673, 0.2707, 0.2915], ["O", 0.9257, 0.3783, 0.6008], ["O", 0.1618, 0.8593, 0.3759], ["O", 0.2112, 0.5612, 0.8847], ["O", 0.8714, 0.7098, 0.194], ["O", 0.6986, 0.2863, 0.5925], ["O", 0.7977, 0.9429, 0.5961], ["O", 0.761, 0.766, 0.4186], ["O", 0.056, 0.8684, 0.1813], ["Ti", 0.6516, 0.7661, 0.9906], ["Ti", 0.0361, 0.2324, 0.6092], ["Ti", 0.4759, 0.6222, 0.1934], ["O", 0.5966, 0.4387, 0.9378], ["O", 0.051, 0.1479, 0.9519], ["O", 0.3404, 0.309, 0.0866], ["O", 0.4303, 0.5013, 0.101], ["O", 0.4805, 0.969, 0.0838], ["O", 0.2846, 0.9008, 0.1496], ["Al", 0.3357, 0.164, 0.672], ["Ti", 0.8629, 0.3507, 0.2494], ["Ti", 0.848, 0.0255, 0.481], ["Ti", 0.3137, 0.4129, 0.2275], ["O", 0.8637, 0.2442, 0.1298], ["O", 0.7414, 0.8329, 0.1118], ["O", 0.2749, 0.1035, 0.9867], ["O", 0.2389, 0.4623, 0.3916], ["O", 0.2258, 0.2616, 0.7148], ["O", 0.7435, 0.3159, 0.345], ["O", 0.8343, 0.6147, 0.5947], ["O", 0.3806, 0.3976, 0.8476], ["O", 0.3583, 0.0346, 0.7403], ["O", 0.0087, 0.3593, 0.3201], ["O", 0.2588, 0.6677, 0.4888], ["Ti", 0.1447, 0.5358, 0.0256], ["Al", 0.1801, 0.6016, 0.7443], ["Al", 0.0572, 0.9648, 0.3102], ["Ti", 0.9931, 0.1079, 0.8085], ["O", 0.5677, 0.5145, 0.7138], ["O", 0.3167, 0.1111, 0.5306], ["O", 0.4699, 0.2456, 0.6946], ["O", 0.458, 0.6477, 0.5598], ["O", 0.1616, 0.0673, 0.375], ["O", 0.0984, 0.4588, 0.7174], ["O", 0.7942, 0.4757, 0.7759], ["Ti", 0.5548, 0.6913, 0.6951], ["Al", 0.9906, 0.7888, 0.8122], ["O", 0.5258, 0.173, 0.4066], ["O", 0.628, 0.6437, 0.2461], ["Al", 0.6677, 0.5378, 0.8549], ["Ti", 0.9698, 0.1333, 0.1025], ["Ti", 0.4635, 0.3739, 0.9755], ["Ti", 0.1888, 0.768, 0.2082], ["O", 0.1196, 0.2889, 0.483], ["O", 0.9864, 0.7756, 0.5264], ["O", 0.3633, 0.7318, 0.2445], ["O", 0.3074, 0.506, 0.6827]]}, "run_times": ["r²SCAN and HSE06 on the channel in our DFT code, 2 runs (3 to 12 atoms): 10 to 58 s each on 16 vCPUs (AMD EPYC).", "melt and quench of the film with PET-MAD, 16 runs (128 atoms): 1,087 to 7,118 s each on 4 vCPUs (AMD EPYC, Intel Xeon).", "relaxation of the sheet on the film with PET-MAD and D3, 16 runs (164 atoms): 238 to 1,160 s each on 4 vCPUs (AMD EPYC, Intel Xeon).", "r²SCAN+rVV10 relaxation of the stack in our DFT code, 16 runs (164 atoms): 81 to 197 s each on 16 vCPUs (AMD EPYC, Intel Xeon).", "melt, quench and vibrations of the glass with PET-MAD, on its energy's gradient, 6 runs (116 atoms): 3,878 to 4,154 s each on 4 vCPUs (AMD EPYC).", "r²SCAN relaxation of the glass in our DFT code, 6 runs (116 atoms): 166 to 371 s each on 16 vCPUs (AMD EPYC).", "levels of the glass in our DFT code, once with HSE06 and twice with dielectric-dependent PBE0, 6 runs (116 atoms): 384 to 989 s each on 16 vCPUs (AMD EPYC, Intel Xeon)."]}